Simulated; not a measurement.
{"formula": "Nb2Mo3", "space_group": "P4/mmm", "property": "relaxed structure and formation energy", "method": {"name": "r²SCAN", "program": "dft", "known_error": "On alloys and other crystals with few anions or none in our tests, it missed measured formation enthalpies by 0.05 eV per atom and volumes by 1.5% on average. Its competing phases and elements may have used any of our builds. Put on one zero, their energies agreed within 0.13 meV per atom in nine of ten, but about one magnetic run in fifty ended in another state."}, "notes": ["A learned potential took the relaxation's first steps, and DFT finished it. No distortion of lower symmetry was looked for, except any that an order of spins or orbitals brings, so the crystal may be unstable against one.", "The hull is built from a list of measured and predicted phases of these elements, in the same method. Most of those were relaxed by a learned potential and then loosely by DFT, which in a few left the potential's cell as it was.", "In our tests the cohesive energies of 22 transition metals missed by 0.4 eV per atom on average, and a compound carries its elements' errors in proportion.", "The states at the Fermi level are averaged over about 0.1 eV.", "A label such as Nb1 counts that element's sites, in the structure's order.", "The formation energy is relative to bcc Nb and bcc Mo."], "structure": {"cell": {"a": 3.205, "c": 16.041}, "sites": [["Nb", "2g", 0, 0, 0.1985], ["Nb", "2g", 0, 0, 0.3993], ["Mo", "1a", 0, 0, 0], ["Mo", "1d", 0.5, 0.5, 0.5], ["Mo", "2h", 0.5, 0.5, 0.0964], ["Mo", "2h", 0.5, 0.5, 0.2981]], "relaxed_in": "r²SCAN", "before_relaxation": {"source": "a calculated one from the Alexandria database", "space_group": "P4/mmm", "cell": {"a": 3.219, "c": 16.087}, "sites": [["Nb", "2g", 0, 0, 0.1985], ["Nb", "2g", 0, 0, 0.3994], ["Mo", "1a", 0, 0, 0], ["Mo", "1d", 0.5, 0.5, 0.5], ["Mo", "2h", 0.5, 0.5, 0.0965], ["Mo", "2h", 0.5, 0.5, 0.2982]]}}, "values": {"formation_energy_eV_per_atom": -0.114, "energy_above_hull_meV_per_atom": 14, "cohesive_energy_eV_per_atom": 6.07, "band_gap_eV": 0.0, "states_at_fermi_level_per_eV_per_atom": 0.58, "unenhanced_sommerfeld_coefficient_mJ_per_K2_per_mol_of_atoms": 1.37, "density_g_per_cm3": 9.55, "volume_Å3_per_atom": 16.47, "magnetic_order": "none", "dimensions_of_bonding": 3, "is_polar": false, "nearest_neighbours_Å": {"Mo–Mo": 2.74, "Nb–Mo": 2.77}, "neighbours": {"Nb1": "9 Mo (4 at 2.77, 4 at 2.80 and 1 at 3.18 Å) and 5 Nb (4 at 3.20 and 1 at 3.22 Å)", "Nb2": "8 Mo (4 at 2.78 and 4 at 2.79 Å) and 6 Nb (4 at 3.20, 1 at 3.22 and 1 at 3.23 Å)", "Mo1": "12 Mo (8 at 2.74 and 4 at 3.20 Å) and 2 Nb at 3.18 Å", "Mo2": "8 Nb at 2.78 Å and 6 Mo (4 at 3.20 and 2 at 3.24 Å)", "Mo3": "10 Mo (4 at 2.74 and 6 at 3.09 to 3.24 Å) and 4 Nb at 2.80 Å", "Mo4": "8 Nb (4 at 2.77 and 4 at 2.79 Å) and 6 Mo (4 at 3.20 and 2 at 3.24 Å)"}, "lowest_mixture_of_other_formulas": [{"formula": "Nb4Mo5", "space_group": "P-3m1", "share_of_atoms": 0.6, "formation_energy_eV_per_atom": -0.133, "structure_is_by_analogy": true}, {"formula": "NbMo2", "space_group": "I4/mmm", "share_of_atoms": 0.4, "formation_energy_eV_per_atom": -0.114, "structure_is_from": "OQMD"}], "energy_above_that_mixture_meV_per_atom": 11}, "measured": ["Measured on Nb0.4Mo0.6 (alloy, bcc, Im-3m): Sommerfeld coefficient 1.62 mJ/(K²·mol of atoms)."], "notes_on_the_results": {"notes": ["The crystal lies 14 meV per atom above another structure of this formula, one built by analogy with a form of Ta₂Mo₃, in space group I4/mmm. That structure has a formation energy of −0.128 eV per atom and 16.5 Å³ per atom, and is listed with 5 atoms in its primitive cell. On its own mesh of k-points, that structure's gap is zero in r²SCAN.", "The relaxed crystal is itself among the listed phases, one from Alexandria.", "No lower state came from starting with parallel spins."]}, "run_times": {"relaxation_and_ground_state": ["The learned potential PET-MAD, first guess at the structure, which DFT may not use (10 atoms): 13 s on 4 vCPUs (AMD EPYC).", "r²SCAN single point, 5 runs (10 atoms): from 10 s (256 k-points, light settings) to 18 s (256 k-points, spin-polarised, light settings) on 4 vCPUs (AMD EPYC), summing to 71 s.", "r²SCAN relaxation (10 atoms, 256 k-points, 5 steps): 10 s on 16 vCPUs (AMD EPYC).", "r²SCAN single point with band energies (10 atoms, 288 k-points, bands at 145 k-points): 11 s on 16 vCPUs (AMD EPYC).", "Together these used 11 vCPU-minutes."]}}